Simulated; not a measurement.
{"formula": "Ru2P", "space_group": "Pnma", "property": "surface energy and work function", "of": {"face": "(1 0 0)", "terminations": ["Ru, with Ru at 0.16 Å beneath it as cut", "Ru, with 2 P at 0.65 Å beneath it as cut"]}, "method": {"name": "r²SCAN on a slab", "program": "dft", "known_error": "In our r²SCAN tests, work functions were 0.2 eV too low on average and up to 0.7 (37 faces of 16 crystals), and five elements' mean surface energies within 21% of measurement; compounds' are untested."}, "notes": ["The surface stress is rough: in our test on one face of a metal, it went from 0.8 to 1.9 N/m with the mesh and the thickness.", "The cut breaks 29.6 Ru–Ru (2.71 to 3.08 Å) and 25.9 Ru–P (2.28 to 2.90 Å) bonds per nm², for the two new faces together.", "The slab's two sides differ, so its energy and stress are their means, and any pair of numbers is in the order of the terminations.", "The slab is bare and stoichiometric. A learned potential (PET-OMat) chose its cut and starting positions, from which r²SCAN relaxed it, with its middle held. A reconstruction may have been missed, and no other thickness was tried."], "caution": "The crystal's structure or ground state is in some doubt; see the notes after the results.", "values": {"mean_surface_energy_J_per_m2": 2.2, "work_function_eV": [4.6, 4.51], "mean_tensile_surface_stress_averaged_over_directions_N_per_m": 3.5, "outer_atoms_move_out_from_slab_middle_A": [{"Ru": -0.48}, {"Ru": -0.11}]}, "structure": {"cell": {"a": 5.842, "b": 3.86, "c": 6.992}, "sites": [["Ru", "4c", 0.0133, 0.25, 0.1503], ["Ru", "4c", 0.1387, 0.25, 0.5788], ["P", "4c", 0.2502, 0.25, 0.8891]], "relaxed_in": "r²SCAN", "starting_structure": "a measured one from the Crystallography Open Database", "slab": {"atoms": 24, "thickness_A": 11.7, "surface_cell": {"a": 3.86, "b": 6.99, "gamma": 90.0}}}, "ground_state": {"method": "r²SCAN", "program": "dft", "energy_above_hull_meV_per_atom": 21, "magnetic_order": "none"}, "notes_on_the_results": {"notes": ["Another cut of this face gives 2.16 J/m².", "The remaining notes are on the crystal's structure and ground state.", "Learned potentials relaxed some other structures of this formula and put them higher, and DFT didn't calculate them, so one may still be lower."]}, "run_times": {"this_property": ["The learned potential PET-OMat, first guess at the structure, which DFT may not use (12 atoms): 17 s on 4 vCPUs (AMD EPYC).", "The learned potential PET-OMat, screening and relaxations of candidate slabs, 3 runs (at most 112 atoms): from 39 s (1 face) to 2.6 min (12 faces) on 16 vCPUs (Intel Xeon), summing to 3.9 min.", "r²SCAN relaxation in a fixed cell, 4 runs (cell with vacuum): from 30 s (24 atoms, 70 k-points, 6 steps) to 78 s (60 atoms, 24 k-points, 6 steps) on 16 vCPUs (AMD EPYC), summing to 3.2 min.", "r²SCAN single point, 7 runs: from 9 s (12 atoms, 1,344 k-points) to 64 s (60 atoms, 48 k-points, cell with vacuum) on 16 vCPUs, summing to 3.4 min.", "Together these used 2.8 vCPU-hours.", "These runs were for 4 cuts of its faces together."]}}